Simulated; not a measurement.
{"guest": "P", "face": "Al₃Ta(110)", "about": "P in place of Ta, from the face inwards. That bears on whether it gathers at the face of a growing film of Al3Ta, or is buried in it. The face was cut from the crystal with a = 3.85, c = 8.55 Å, with Al outermost.", "method": "Plane-wave PAW DFT in VASP 6.6.1, with its usual datasets at 450 eV. rev-vdW-DF2 made the structures, from the proposals of the learned potential PET-MAD. RPBE, BEEF-vdW and r²SCAN+rVV10 are single points on those, with all lengths scaled to each one's own lattice. The face is an ideal one, in a small cell with no other defect, and energies are electronic unless they say otherwise. The slab is Al42Ta12, 10.8 Å thick with its lowest 18 atoms held, in a cell of 0.70 nm² by 24.4 Å. Its k-mesh is 3×3 for structures and 4×4 shifted for energies, which are extrapolated from a Gaussian smearing of 0.2 eV, and have a dipole correction. The slab's runs have no spin, and each state was tested for a magnet from one start in rev-vdW-DF2. Against rev-vdW-DF2's, lengths are +0.9% in RPBE, +0.2% in BEEF-vdW, -0.5% in r²SCAN+rVV10. The guest is counted from PH3 less 3/2 H2, in the gas, and the atom that it replaces from solid Ta, which needn't be in equilibrium with this compound.", "search": "One Ta atom was replaced in each of 2 of its planes. At each site, PET-MAD relaxed 32 starts up to 1.5 Å off the site, and DFT the lowest one or two that stayed within 2.4 Å of it and left the other atoms on theirs. Any structure in which whole planes of the film had slid was set aside, even if lower, since these values are for the unfaulted film. The guest may be lower between the atoms, on top of the face, or where a neighbour has filled the site, none of which is sought here, and nor is any barrier.", "known_errors": ["Our check against measurements, mostly quoted ones, had only lone atoms in pure metals, with no halogen and only two on a lattice site. It added the interstitials' zero-point energies. For the deepest H's energy against the enthalpy of solution in the bulk, in 14 cases (H), rev-vdW-DF2 was off by a mean 0.11 eV (24% of their mean size), and by 21% in the changes between them, which met our mark. The first figure is 42% in RPBE, 52% in BEEF-vdW and 23% in r²SCAN+rVV10. For the face's state against the deepest, beside the enthalpy of segregation, in 15 cases (C, S, Si and H), rev-vdW-DF2 was off by a mean 0.29 eV (23% of their mean size), and by 56% in the changes between them, which missed our mark. The first figure is 25% in RPBE, 25% in BEEF-vdW and 30% in r²SCAN+rVV10. Those on a lattice site were off by 0.70 eV (50%) and 0.75 eV (79%), against measurements that we had marked beforehand as weak.", "In random samples, the differences between a case's states and tops moved by a mean 0.01 eV (1% of their mean size) and at most 0.10 eV, in 174 cases, with two more k-points each way in rev-vdW-DF2. Lone atoms' formation energies then moved by a mean 0.01 eV (1% of their mean size) and at most 0.14 eV, in 171 cases. The Bader charges' grid wasn't tested.", "Our DFT code, a second code with its own datasets, differed on the energies between states and tops by a mean 0.02 eV (1% of their mean size) and at most 0.14 eV, in 122 cases, and in r²SCAN+rVV10 by a mean 0.02 eV (1% of their mean size) and at most 0.15 eV, in 122 cases. It didn't repeat the formation energies.", "On lattice sites, a larger slab moved those differences in rev-vdW-DF2 by a mean 0.11 eV (13% of their mean size) and at most 0.53 eV, in 18 cases, and the formation energies by a mean 0.09 eV (5% of their mean size) and at most 0.59 eV, in 20 cases.", "Between the atoms, a larger slab moved those differences in rev-vdW-DF2 by a mean 0.08 eV (4% of their mean size) and at most 0.37 eV, in 9 cases, and the formation energies by a mean 0.05 eV (4% of their mean size) and at most 0.20 eV, in 9 cases.", "With three times the starts, on the same potential, 1 of 119 states and 1 of 15 tops were new or over 0.05 eV lower."], "sites": [{"site_under_the_outermost_atoms_Å": 1.3, "the_guest_lies": "beside or over the vacancy, rather than in it", "formation_energy_eV": {"rev-vdW-DF2": 1.4, "RPBE": 1.92, "BEEF-vdW": 1.74, "r²SCAN+rVV10": 2.07, "range": "0.67 eV, 38% of their mean size", "signs": "agree"}, "energy_over_that_at_4.0_Å_eV": {"rev-vdW-DF2": -0.2, "RPBE": -0.23, "BEEF-vdW": -0.24, "r²SCAN+rVV10": -0.24, "range": "0.04 eV, 18% of their mean size", "signs": "agree"}, "in_rev-vdW-DF2": {"move_off_the_site_Å": 1.6, "height_over_the_clean_face's_outermost_atoms_Å": 0.21, "nearest_neighbours_Å": {"Al": [2.44, 2.44, 2.45, 2.97]}, "bader_charge_e": -1.7, "largest_move_of_a_film_atom_Å": 0.27, "it_and_its_neighbours_Å": "P 0.00 0.00 0.21; Al -2.32 0.75 0.19; Al 2.32 0.76 0.19; Al -0.01 2.00 -1.19; Al 2.20 -1.99 0.08"}}, {"site_under_the_outermost_atoms_Å": 4.0, "the_guest_lies": "beside or over the vacancy, rather than in it", "formation_energy_eV": {"rev-vdW-DF2": 1.6, "RPBE": 2.15, "BEEF-vdW": 1.98, "r²SCAN+rVV10": 2.31, "range": "0.71 eV, 35% of their mean size", "signs": "agree"}, "in_rev-vdW-DF2": {"move_off_the_site_Å": 1.46, "height_over_the_clean_face's_outermost_atoms_Å": -2.51, "nearest_neighbours_Å": {"Al": [2.45, 2.58, 2.58, 2.58, 2.59], "Ta": [2.89, 2.89]}, "bader_charge_e": -1.74, "largest_move_of_a_film_atom_Å": 0.99, "it_and_its_neighbours_Å": "P 0.00 0.00 -2.51; Al 0.00 0.00 -0.06; Al -2.18 -1.38 -2.59; Al 2.18 -1.38 -2.59; Al -2.18 1.38 -2.59; Al 2.18 1.38 -2.59; Ta 0.00 -2.59 -1.23; Ta 0.00 2.59 -1.23"}}], "run_times": ["rev-vdW-DF2 single points on a crystal at several volumes in VASP, 2 runs (1 to 4 atoms): 398 to 444 s each on 16 vCPUs (AMD EPYC).", "RPBE single points on a crystal at several volumes in VASP, 2 runs (1 to 4 atoms): 25 to 73 s each on 16 vCPUs (AMD EPYC).", "BEEF-vdW single points on a crystal at several volumes in VASP, 2 runs (1 to 4 atoms): 386 to 571 s each on 16 vCPUs (AMD EPYC).", "r²SCAN+rVV10 single points on a crystal at several volumes in VASP, 2 runs (1 to 4 atoms): 97 to 232 s each on 16 vCPUs (AMD EPYC).", "a search with the learned potential PET-MAD, 3 runs (54 atoms): 43 to 57 s each on 16 vCPUs (AMD EPYC).", "rev-vdW-DF2 relaxation of a slab in VASP, with the learned potential PET-MAD choosing the steps, 6 runs (54 atoms): 358 to 536 s each on 16 vCPUs (AMD EPYC, Intel Xeon).", "rev-vdW-DF2 single point on a slab in VASP, with Bader's charges by critic2, 3 runs (54 atoms): 266 to 447 s each on 16 vCPUs (AMD EPYC, Intel Xeon).", "RPBE, BEEF-vdW and r²SCAN+rVV10 single points on a slab in VASP, 3 runs (54 atoms): 959 to 1,386 s each on 16 vCPUs (AMD EPYC).", "rev-vdW-DF2 test for spin in VASP, 3 runs (54 atoms): 704 to 876 s each on 16 vCPUs (AMD EPYC, Intel Xeon).", "rev-vdW-DF2 relaxation of a molecule, and its single points in four functionals, in VASP, 2 runs (2 to 4 atoms): 132 to 197 s each on 16 vCPUs (AMD EPYC)."]}